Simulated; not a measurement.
{"formula": "V", "space_group": "Pmma", "property": "electron–phonon coupling and superconductivity", "method": {"name": "An attempt at harmonic phonons and their coupling to the electrons by linear response in r²SCAN, without spin–orbit coupling", "program": "dft", "known_error": "In our tests, several metals that have been made had an imaginary phonon in PBEsol, and of the 48 that didn't, three had one in r²SCAN."}, "structure": {"cell": {"a": 4.898, "b": 4.458, "c": 2.451}, "sites": [["V", "2a", 0, 0, 0], ["V", "2f", 0.25, 0.5, 0.4379]], "relaxed_in": "r²SCAN", "starting_structure": "a calculated one from the Alexandria database"}, "values": {"electron_phonon_coupling_lambda": null, "superconducting_temperature_K": null}, "ground_state": {"method": "r²SCAN", "program": "dft", "energy_above_hull_meV_per_atom": 74, "magnetic_order": "none"}, "notes_on_the_results": {"notes": ["No value is given. In r²SCAN it has an imaginary harmonic phonon, of 9.1i meV at q = (0, 0, 0.4) in the reciprocal axes of the cell that is given. The crystal may distort, or be held by its atoms' own motion, or the functional may be wrong. In that phonon, V has 100% of the atoms' mean square displacement. That displacement is 100% along a. Of the mean square motion between V and its nearest neighbours (V), nearly all is across the bonds.", "The remaining notes are on the crystal's structure and ground state.", "The crystal's relaxation began in space group Pbcm with 8 atoms in the primitive cell, and ended within 0.03 Å of the higher symmetry of space group Pmma.", "The crystal lies 74 meV per atom above another structure of this formula, a measured one (COD 4302557) in space group Im-3m."]}, "run_times": {"this_property": ["r²SCAN single point (4 atoms, 168 k-points): 4 s on 4 vCPUs (Intel Xeon).", "r²SCAN relaxation (4 atoms, 660 k-points, 6 steps): 16 s on 4 vCPUs (Intel Xeon).", "r²SCAN relaxation (4 atoms, 3,960 k-points, 7 steps): 15 s on 16 vCPUs (AMD EPYC).", "r²SCAN DFPT electron–phonon coupling with its ground state, Boltzmann resistivity and Eliashberg equations, stopped early after an imaginary phonon (4 atoms, 1,215 k-points, 45-point q-mesh): 2.7 min on 60 vCPUs (Intel Xeon).", "Together these used 2.8 vCPU-hours."]}}